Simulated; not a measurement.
{"formula": "C22H26N4O4", "space_group": "P-1", "property": "band gap", "method": {"name": "HSE06, without phonons or spin–orbit coupling, but for the values that name the coupling", "program": "dft", "known_error": "In our tests on crystals of molecules or rare-gas atoms, HSE06's gap was 2 to 4.6 eV narrower than our G₀W₀'s and 3.8 narrower than one measured band gap, though 0.3 above one edge of absorption."}, "notes": ["HSE06's band edges were sought on its k-mesh, at points where the ground state's bands lie at or near their edges, and where its own levels pointed to a narrower gap. So a place that symmetry doesn't fix is usually taken from those bands, and is only rough.", "Coordinates of k are in the reciprocal axes of the conventional cell."], "values": {"band_gap_eV": 5.22, "gap_type": "indirect", "valence_top_at": "zone-boundary point k = (0.5, −0.5, 0)", "conduction_bottom_at": "zone-boundary point k = (0.5, 0, −0.5)", "least_direct_gap_eV": 5.3, "least_direct_gap_at": "near k = (−0.49, 0.38, 0.3)", "band_gap_with_spin_orbit_eV": 5.22}, "structure": {"cell": {"a": 7.275, "b": 7.93, "c": 9.275, "alpha": 92.73, "beta": 107.23, "gamma": 105.62}, "sites": [["C", "2i", 0.0433, 0.3546, 0.4452], ["C", "2i", 0.0342, 0.5387, 0.6562], ["C", "2i", 0.0435, 0.2218, 0.0323], ["C", "2i", 0.0773, 0.3925, 0.6003], ["C", "2i", 0.0791, 0.5834, 0.8245], ["C", "2i", 0.2816, 0.4458, 0.1868], ["C", "2i", 0.3244, 0.052, 0.5081], ["C", "2i", 0.3365, 0.9839, 0.3559], ["C", "2i", 0.3638, 0.3519, 0.1094], ["C", "2i", 0.4307, 0.0559, 0.789], ["C", "2i", 0.4459, 0.9782, 0.642], ["H", "2i", 0.0732, 0.2395, 0.4012], ["H", "2i", 0.1066, 0.8637, 0.0271], ["H", "2i", 0.1009, 0.4694, 0.8812], ["H", "2i", 0.1355, 0.3069, 0.6782], ["H", "2i", 0.1675, 0.0177, 0.5053], ["H", "2i", 0.2166, 0.6932, 0.8738], ["H", "2i", 0.2396, 0.0891, 0.8873], ["H", "2i", 0.2532, 0.0434, 0.2645], ["H", "2i", 0.263, 0.8408, 0.3301], ["H", "2i", 0.3466, 0.5636, 0.269], ["H", "2i", 0.3833, 0.1971, 0.5281], ["H", "2i", 0.3745, 0.8347, 0.6268], ["H", "2i", 0.5185, 0.3764, 0.1141], ["O", "2i", 0.2437, 0.0166, 0.7923], ["O", "2i", 0.4247, 0.8492, 0.1084], ["N", "2i", 0.0779, 0.3611, 0.1365], ["N", "2i", 0.214, 0.2124, 0.0134]], "relaxed_in": "r²SCAN+rVV10", "starting_structure": "a measured one from the Crystallography Open Database"}, "ground_state": {"method": "r²SCAN+rVV10", "program": "dft", "energy_above_hull_meV_per_atom": 156, "band_gap_eV": 4.37, "magnetic_order": "none"}, "notes_on_the_results": {"notes": ["Spin–orbit coupling doesn't change the gap in r²SCAN on this structure, and so is taken not to change HSE06's.", "The remaining notes are on the crystal's structure and ground state.", "Its volume ends 8% smaller than in the measured structure from which it began. The calculation leaves out thermal and zero-point expansion."]}, "run_times": {"this_property": ["HSE06 single point with band energies (56 atoms, 12 k-points, bands at 7 k-points): 20 s on 16 vCPUs (AMD EPYC).", "r²SCAN single point, 2 runs (56 atoms): 16 s (18 k-points) and 50 s (80 k-points) on 16 vCPUs (Intel Xeon).", "r²SCAN single point with band energies, 3 runs (56 atoms, 18 k-points): from 8 s (bands at 30 k-points) to 20 s (bands at 60 k-points) on 16 vCPUs, summing to 45 s.", "r²SCAN+SOC single point with band energies (56 atoms, 18 k-points, with a search for the band edges over many further k-points): 13 s on 16 vCPUs (AMD EPYC).", "Together these used 38 vCPU-minutes.", "Of these, the runs added for a study of the band edges with spin–orbit coupling (methods run: r²SCAN, r²SCAN+SOC) used 33 vCPU-minutes.", "A calculation may also rest on runs that weren't added for it."]}}